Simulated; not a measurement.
{"formula": "Mg5Ga2As6", "space_group": "Pbam", "property": "relaxed structure and formation energy", "method": {"name": "r²SCAN", "program": "dft", "known_error": "On compounds other than oxides and halides in our tests, it missed measured formation enthalpies by 0.06 eV per atom and volumes by 1.6% on average. Its competing phases and elements may have used any of our builds. Put on one zero, their energies agreed within 0.13 meV per atom in nine of ten, but about one magnetic run in fifty ended in another state."}, "notes": ["A learned potential took the relaxation's first steps, and DFT finished it. No distortion of lower symmetry was looked for, except any that an order of spins or orbitals brings, so the crystal may be unstable against one.", "The hull is built from a list of measured and predicted phases of these elements, in the same method. Most of those were relaxed by a learned potential and then loosely by DFT, which in a few left the potential's cell as it was.", "A label such as Mg1 counts that element's sites, in the structure's order.", "Our list of phases has no other structure of this formula, so none was compared."], "caution": "Some of these results are doubtful; see the notes after them.", "structure": {"cell": {"a": 10.759, "b": 12.343, "c": 4.007}, "sites": [["Mg", "2a", 0, 0, 0], ["Mg", "4g", 0.1111, 0.2465, 0], ["Mg", "4g", 0.2075, 0.4846, 0], ["Ga", "4h", 0.1382, 0.7032, 0.5], ["As", "4g", 0.1366, 0.8173, 0], ["As", "4h", 0.0546, 0.4111, 0.5], ["As", "4h", 0.1644, 0.0972, 0.5]], "relaxed_in": "r²SCAN", "before_relaxation": {"source": "a guess, made by putting other elements into another crystal's structure, and relaxing or resizing it with learned potentials", "space_group": "Pbam", "cell": {"a": 10.769, "b": 12.366, "c": 4.004}, "sites": [["Mg", "2a", 0, 0, 0], ["Mg", "4g", 0.1117, 0.2449, 0], ["Mg", "4g", 0.2073, 0.4835, 0], ["Ga", "4h", 0.1376, 0.7032, 0.5], ["As", "4g", 0.1368, 0.817, 0], ["As", "4h", 0.054, 0.4106, 0.5], ["As", "4h", 0.1653, 0.0962, 0.5]]}}, "values": {"formation_energy_eV_per_atom": -0.543, "energy_above_hull_meV_per_atom": 108, "cohesive_energy_eV_per_atom": 2.96, "band_gap_eV": 0.0, "states_at_fermi_level_per_eV_per_atom": 0.018, "unenhanced_sommerfeld_coefficient_mJ_per_K2_per_mol_of_atoms": 0.04, "density_g_per_cm3": 4.43, "volume_Å3_per_atom": 20.47, "magnetic_order": "none", "dimensions_of_bonding": 3, "is_polar": false, "nearest_neighbours_Å": {"Ga–As": 2.45, "As–As": 2.49, "Mg–As": 2.66}, "neighbours": {"Mg1 and Mg2": "6 As at 2.69 to 2.93 Å [MgAs₆ octahedron, angles 86 to 94°]", "Mg3": "5 As (1 at 2.66, 2 at 2.75 and 2 at 2.80 Å) [MgAs₅ square pyramid]", "Ga": "4 As (2 at 2.45, 1 at 2.49 and 1 at 2.51 Å) [GaAs₄ tetrahedron, angles 108 to 114°]", "As1": "2 Ga at 2.45 Å and 4 Mg at 2.66 to 2.85 Å", "As2": "1 As at 2.49 Å, 1 Ga at 2.51 Å and 4 Mg (2 at 2.75 and 2 at 2.92 Å)", "As3": "1 Ga at 2.49 Å and 6 Mg (2 at 2.78, 2 at 2.80 and 2 at 2.93 Å)"}, "shortest_distances_of_other_pairs_Å": {"Mg–Mg": 3.12, "Mg–Ga": 3.4}, "lowest_mixture_of_other_formulas": [{"formula": "Mg3As2", "space_group": "Ia-3", "share_of_atoms": 0.615, "formation_energy_eV_per_atom": -0.794, "structure_is_from": "the Materials Project"}, {"formula": "GaAs", "space_group": "F-43m", "share_of_atoms": 0.308, "formation_energy_eV_per_atom": -0.454, "structure_is_from": "the Materials Project"}, {"formula": "MgAs4", "space_group": "P4_12_12", "share_of_atoms": 0.077, "formation_energy_eV_per_atom": -0.305, "structure_is_from": "the Materials Project"}], "energy_above_that_mixture_meV_per_atom": 108}, "notes_on_the_results": {"notes": ["The states at the Fermi level are averaged over about 0.1 eV. The mesh of k-points doesn't resolve so few, so they and the Sommerfeld coefficient are only rough.", "Through its 6 As, Mg1 shares faces with 4 Mg, edges with 2 Mg, and corners with 10 Mg (Mg–As–Mg 126 to 141°) and 8 Ga. Through its 6 As, Mg2 shares faces with 2 Mg, edges with 3 Mg and 4 Ga, and corners with 10 Mg (Mg–As–Mg 127 to 161°). Through its 5 As, Mg3 shares faces with 2 Mg, edges with 3 Mg, and corners with 7 Mg (Mg–As–Mg 126 to 161°) and 6 Ga. Through its 4 As, Ga shares edges with 4 Mg, and corners with 10 Mg and 2 Ga (Ga–As–Ga 110°).", "The formation energy is relative to hcp Mg, α-Ga and black As (not its usual form).", "The relaxed crystal is itself among the listed phases, one built by analogy with a form of Ca₅Ga₂As₆.", "No moments survive from a start with parallel spins.", "It has no gap, as the valence and conduction bands overlap, by at least 0.09 eV.", "Its bands, in r²SCAN, touch or overlap only slightly, and that functional can close a real gap."]}, "run_times": {"relaxation_and_ground_state": ["The learned potential PET-MAD, first guess at the structure, which DFT may not use (26 atoms): 10 s on 4 vCPUs (Intel Xeon).", "r²SCAN single point, 3 runs (26 atoms): from 18 s (24 k-points, light settings) to 47 s (24 k-points, spin-polarised, light settings) on 4 vCPUs (Intel Xeon), summing to 1.7 min.", "r²SCAN single point, 2 runs (26 atoms): 12 s (84 k-points) and 49 s (162 k-points) on 16 vCPUs.", "r²SCAN relaxation (26 atoms, 40 k-points, 4 steps): 13 s on 16 vCPUs (AMD EPYC).", "r²SCAN single point with band energies, 3 runs (26 atoms, 80 k-points): from 12 s (bands at 10 k-points) to 28 s (bands at 87 k-points) on 16 vCPUs (AMD EPYC), summing to 53 s.", "Together these used 41 vCPU-minutes."]}}